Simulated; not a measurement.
{"series": "Guests put into the same voids of amorphous Ta₂N, in which only the guest changes", "guest": "Si", "host": "amorphous Ta₂N", "what": "One extra Si atom, put in turn into each cell's roomiest void and the roomiest that lies 4.5 Å or more from that, and the lowest way that was found out of the place in which it comes to rest. That can be the site of a host atom, which it has pushed away. These are single hops, often uphill or with neighbours moving too, and not a path across the film.", "method": "Plane-wave PAW DFT in our DFT code, in neutral cells at the host's own lattice, with a Gaussian smearing of 0.1 eV and no vibrational terms. r²SCAN relaxed the atoms to about 0.025 eV/Å, and ran climbing-image elastic bands to 0.06, at the one k-point (¼, ¼, ¼) and without the program's default test that a top has only one unstable direction. Its energies are single points with a search for lower electronic states, on a shifted 2×2×2 mesh, with a smooth cutoff centred on 510 eV, and are extrapolated to no smearing. PBEsol and RPBE have the same structures, scaled to the host's volume in that functional, with no relaxation or search of their own, so a very low barrier can come out negative. They start from r²SCAN's state, or for a foreign guest from V to Ni afresh, with a moment on it.", "search": "The learned potential PET-MAD-S 1.6 let the guest fall, up to six times, to any lower state that it found within 2 Å or behind a barrier under 0.3 eV. It then pulled it in up to 16 directions until it rested in a well 2 Å or more away, and relaxed up to six of those paths. r²SCAN ran up to four of the lowest. From r²SCAN's start, another learned potential then made bands to up to 32 points around the guest, and r²SCAN ran up to three of the lowest. Where r²SCAN met a lower start, both searches proposed again from there, for up to six rounds in all. r²SCAN's lowest band from the last start that moves the guest 1.8 Å or more is given, with any that ends in a well preferred. In 1 of the voids a like guest's result pointed to a much lower path or site, so its path, or its whole structure with this guest in its place, was tried too, with more rounds from any lower start. ", "definitions": "The solution energy is the cell's with the guest, less the host's and that of an atom of the guest's element. Where the host relaxed to a lower state once the guest was taken out, that state is the reference (host_settled_by_eV). The barrier is the path's top over its start, and the top over the element is the sum of those two. Any settling of the glass along the path counts in its top and end. Where the guest's resting place includes the chief moves of a still lower state, which the same cell reached once a guest was taken out in another run, that one is the reference (host_settled_in_another_run_by_eV). An element's reference is its crystal, relaxed in each functional: diamond-type Si. A rate is (kT/h) exp(−barrier/kT), with that prefactor assumed, for a guest that is already at the start. It ignores the hop back, and so is no rate of diffusion. Neighbours lie within 0.45 Å of the sum of the two covalent radii. Charges and volumes are Bader's, and are null where the program warned of unstable basins at or beside the guest, and for Be, whose charges proved erratic. Moments are Hirshfeld's, and in a host that is otherwise no magnet a small one on the cell alone may be an artefact. atoms_near lists those within 3.6 Å of the guest, by their x, y and z from it in Å. band is at the one k-point, and gives each image's distance of the guest from its start in Å, and its energy in eV. Of the other bands, an unfinished one was usually stopped as too high, so its top is no saddle, and one to no well ends under 0.05 eV below its top. band's_warnings are the program's own codes. estimated_change_at_a_relaxed_volume_eV comes from the pressures and the bulk modulus, and isn't included in any value.", "lab_check": "This missed its check. It rests on three loose measurements of Cu's activation energy, with a mark of 25% on average. The last probably includes the energy of solution, and our mean top over the element is 58% under it. We found no value that we could use for amorphous Ta–N, Ta–Si–N, Ti–Si–N, W–N or a carbide. In 32 scored cases in metallic glasses the same barrier was on average 53% off, and too low in all. So these single hops' barriers and rates shouldn't be taken for those of long-range diffusion. No solution energy was checked.", "known_errors": "Sites differ, so in nitrides and carbides a case's mean solution energy has a standard error of about 0.24 eV (34% of its typical size), and its mean barrier one of 0.23 eV (18%). In other hosts those are 0.16 eV (26%) and 0.18 eV (16%). A missed path leaves a barrier too high, and a missed site leaves a solution energy too high and usually its barrier too low. A settling of the glass that no run exposed counts as binding, and leaves a solution energy too low. The later rounds of the search lowered the first round's top by over 0.1 eV in 161 of 791 voids. In 5% of hops the motion across the top is chiefly the host's, so the barrier of the guest's own step may differ. In 15 cases, a search twice as hard from another seed moved 90 solution energies by a mean of 0.24 eV (31% of their mean size): 22 down and 14 up by over 0.1 eV, and at worst by 2.0. It moved 88 barriers by a mean of 0.29 eV (22% of their mean size): 22 down and 24 up by over 0.1 eV, and at worst by 2.5. It moved those 15 cases' mean barriers by a mean of 0.16 eV (12% of their mean size). Going from the one k-point to the mesh moved 1309 barriers of voids and vacancies by a mean of 0.05 eV (5% of their mean size), and a 3×3×3 mesh then moved 16 voids' barriers by a mean of 0.02 eV (1% of their mean size). VASP's r²SCAN, on the same structures, differed from 23 barriers by a mean of 0.005 eV (0.5% of their mean size). The test of a top's order left 13 voids' barriers unchanged, 12 of them in metallic glasses. Three more, in trial cells of nitrides, gave no comparison, as the repeat found a lower start. No larger cell was tried.", "the_host": {"cells": "3 periodic cells with no surface, chosen from four or five for a low energy and no strong Bragg peak, though so small a cell can be partly ordered or demixed. Learned potentials quenched them from the melt (NEP89, under 1 GPa, at about 600 K/ps; PET-MAD-S 1.6 at about 3000 K/ps), with springs to keep hot anions from pairing. The learned PET-MAD-S 1.6 annealed each briefly and kept whichever of 460 or more local disturbances, swaps of unlike atoms among them, lowered it, and r²SCAN relaxed it to about zero stress. Such a glass can still settle further, and a deposited film can be more porous, less pure or crystalline.", "atoms_in_a_cell": {"N": 36, "Ta": 72}, "in_r²SCAN_without_spin": {"density_g_cm3": 14.87, "one_cell's_rough_bulk_modulus_GPa": 240, "states_at_the_Fermi_level_per_eV_and_atom": 0.42, "mean_Bader_charges_e": {"N": -1.76, "Ta": 0.88}}}, "over_the_voids": {"solution_energy_eV": {"count": 6, "mean": {"r²SCAN": -0.27, "PBEsol": -0.61, "RPBE": -0.26}, "r²SCAN's_range": [-1.32, 2.04], "r²SCAN's_standard_error": 0.53, "methods'_agreement_beyond_0.05_eV": {"on_each_member's_sign": {"agree": 5, "disagree": 1}, "on_each_pair's_order": {"agree": 14, "disagree": 0, "too_close_to_tell": 1}}}, "barrier_eV": {"count": 6, "mean": {"r²SCAN": 1.79, "PBEsol": 1.87, "RPBE": 1.65}, "r²SCAN's_range": [0.62, 2.73], "r²SCAN's_standard_error": 0.37, "methods'_agreement_beyond_0.05_eV": {"on_each_member's_sign": {"agree": 6, "disagree": 0}, "on_each_pair's_order": {"agree": 14, "disagree": 0, "too_close_to_tell": 1}}}, "top_over_the_element_eV": {"count": 6, "mean": {"r²SCAN": 1.52, "PBEsol": 1.26, "RPBE": 1.39}, "r²SCAN's_range": [0.03, 2.79], "r²SCAN's_standard_error": 0.45, "methods'_agreement_beyond_0.05_eV": {"on_each_member's_sign": {"agree": 5, "disagree": 0, "too_close_to_tell": 1}, "on_each_pair's_order": {"agree": 14, "disagree": 0, "too_close_to_tell": 1}}}}, "voids": [{"cell": 1, "doubts": ["Some of these results are doubtful; see the notes after them."], "solution_energy_eV": {"r²SCAN": -1.3, "PBEsol": -1.57, "RPBE": -1.2}, "barrier_eV": {"r²SCAN": 2.58, "PBEsol": 2.66, "RPBE": 2.46}, "top_over_the_element_eV": {"r²SCAN": 1.29, "PBEsol": 1.09, "RPBE": 1.27}, "end_over_start_eV": {"r²SCAN": 1.74, "PBEsol": 1.88, "RPBE": 1.72}, "log10_of_the_hop's_rate_per_s": {"100 °C": {"r²SCAN": -22.0, "PBEsol": -23.1, "RPBE": -20.4, "spread": 2.7}, "400 °C": {"r²SCAN": -6.2, "PBEsol": -6.8, "RPBE": -5.3, "spread": 1.5}}, "host_settled_by_eV": {"r²SCAN": 0.37}, "in_r²SCAN": {"start's_distance_from_the_void_Å": 0.7, "at_the_start": {"neighbours": {"Ta": {"count": 8, "shortest_Å": 2.53, "mean_Å": 2.7}}, "charge_e": -1.03, "volume_Å³": 17.8, "moment_μB": 0.0, "atoms_near": "Ta 0.60 2.21 1.08; Ta 1.67 -1.89 -0.66; Ta -1.40 -2.21 0.06; Ta -0.50 -0.95 -2.44; Ta -0.84 -0.27 2.52; Ta 2.20 -0.07 1.57; Ta 1.08 1.61 -2.01; N 1.57 -0.44 -2.31; N -2.55 -0.75 1.27; Ta -2.35 1.58 1.10; N -1.10 1.17 -2.65; N 0.89 1.02 2.84; N -1.34 2.93 0.02; N 0.44 -3.37 0.35; N 1.54 3.02 -0.56; Ta 0.86 -2.56 2.20"}, "host_atoms_displaced_over_1_Å_at_the_start": {"N": 2, "Ta": 1}, "rise_in_the_cell's_pressure_on_insertion_GPa": 0.91, "estimated_change_at_a_relaxed_volume_eV": {"solution_energy": -0.03, "barrier": -0.1}, "at_the_top": {"neighbours": {"N": {"count": 1, "shortest_Å": 1.78, "mean_Å": 1.78}, "Ta": {"count": 6, "shortest_Å": 2.46, "mean_Å": 2.79}}, "charge_e": 0.14, "volume_Å³": 16.2, "moment_μB": 0.0, "atoms_near": "N -0.19 -1.65 -0.63; Ta -1.84 1.53 -0.53; N -0.43 2.28 0.96; Ta 1.92 0.92 1.48; Ta 2.03 -1.46 -0.69; Ta -2.30 -1.74 -0.83; Ta -0.16 -2.78 1.12; Ta -1.19 1.28 2.56; Ta 2.38 1.65 -1.51; Ta 0.45 -1.01 3.20; N -3.24 0.13 -1.12; N 2.08 -2.79 0.84"}, "moving_most_across_the_top": "the guest", "at_the_end": {"neighbours": {"N": {"count": 1, "shortest_Å": 1.85, "mean_Å": 1.85}, "Ta": {"count": 8, "shortest_Å": 2.54, "mean_Å": 2.78}}, "charge_e": -0.2, "volume_Å³": 14.8, "moment_μB": 0.0}, "jump_Å": 3.81, "neighbours_left_behind": 6, "other_atoms_that_moved_over_1_Å": ["Ta 1.2"], "band": [[0.0, 0.0], [0.1, 0.42], [0.5, 0.86], [1.2, 1.57], [1.7, 1.7], [2.0, 2.14], [2.6, 2.5], [3.0, 2.32], [3.4, 1.91], [3.7, 1.53], [3.8, 1.49]], "other_bands'_tops_eV": ["2.50", "2.52", "3.05 (unfinished)", "3.39 (unfinished)", "4.42 (unfinished)"], "moved_with_spin": false, "rise_in_the_cell's_pressure_from_start_to_top_GPa": 1.24}, "notes_on_the_results": {"doubts": ["The host settled by 0.4 eV around this guest, so its cell is no longer quite the one that other guests met."]}}, {"cell": 1, "doubts": ["Some of these results are doubtful; see the notes after them."], "solution_energy_eV": {"r²SCAN": -0.59, "PBEsol": -0.85, "RPBE": -0.58}, "barrier_eV": {"r²SCAN": 0.62, "PBEsol": 0.5, "RPBE": 0.58}, "top_over_the_element_eV": {"r²SCAN": 0.03, "PBEsol": -0.35, "RPBE": 0.0}, "end_over_start_eV": {"r²SCAN": 0.11, "PBEsol": -0.04, "RPBE": 0.17}, "log10_of_the_hop's_rate_per_s": {"100 °C": {"r²SCAN": 4.6, "PBEsol": 6.2, "RPBE": 5.1, "spread": 1.6}, "400 °C": {"r²SCAN": 8.5, "PBEsol": 9.4, "RPBE": 8.8, "spread": 0.9}}, "host_settled_by_eV": {"r²SCAN": 0.46}, "in_r²SCAN": {"start's_distance_from_the_void_Å": 0.7, "at_the_start": {"neighbours": {"Ta": {"count": 8, "shortest_Å": 2.47, "mean_Å": 2.76}}, "charge_e": -0.96, "volume_Å³": 17.5, "moment_μB": 0.0, "atoms_near": "Ta 1.47 1.36 -1.46; Ta 0.56 -1.93 1.48; Ta -0.68 -0.38 -2.51; Ta -1.62 2.08 -0.04; Ta 1.80 -1.72 -1.05; Ta -0.15 0.48 2.68; N 2.26 1.50 0.58; N -1.60 -1.00 2.18; N -2.97 0.61 0.33; N -2.24 -1.50 -1.56; N 1.68 -0.48 2.61; Ta -2.77 -1.45 0.43; Ta 0.72 2.95 1.10; N 0.34 -2.28 -2.52; Ta -0.97 -3.12 -1.11"}, "host_atoms_displaced_over_1_Å_at_the_start": {"N": 1}, "rise_in_the_cell's_pressure_on_insertion_GPa": 1.44, "estimated_change_at_a_relaxed_volume_eV": {"solution_energy": -0.05, "barrier": 0.0}, "at_the_top": {"neighbours": {"N": {"count": 1, "shortest_Å": 1.88, "mean_Å": 1.88}, "Ta": {"count": 8, "shortest_Å": 2.4, "mean_Å": 2.83}}, "charge_e": -0.19, "volume_Å³": 15.9, "moment_μB": 0.0}, "moving_most_across_the_top": "the guest", "at_the_end": {"neighbours": {"N": {"count": 2, "shortest_Å": 1.92, "mean_Å": 1.95}, "Ta": {"count": 7, "shortest_Å": 2.49, "mean_Å": 2.65}}, "charge_e": 0.01, "volume_Å³": 13.9, "moment_μB": 0.0}, "jump_Å": 2.1, "neighbours_left_behind": 4, "other_atoms_that_moved_over_1_Å": ["N 1.1"], "band": [[0.0, 0.0], [0.1, 0.26], [0.1, 0.39], [0.3, 0.52], [1.0], [1.7, 0.47], [2.1, 0.23]], "other_bands'_tops_eV": ["0.76", "2.50", "2.72 (unfinished)"], "moved_with_spin": false, "rise_in_the_cell's_pressure_from_start_to_top_GPa": 0.04}, "notes_on_the_results": {"doubts": ["The host settled by 0.5 eV around this guest, so its cell is no longer quite the one that other guests met."]}}, {"cell": 2, "solution_energy_eV": {"r²SCAN": -0.84, "PBEsol": -0.99, "RPBE": -0.77}, "barrier_eV": {"r²SCAN": 2.73, "PBEsol": 2.73, "RPBE": 2.42}, "top_over_the_element_eV": {"r²SCAN": 1.89, "PBEsol": 1.74, "RPBE": 1.65}, "end_over_start_eV": {"r²SCAN": 1.13, "PBEsol": 1.27, "RPBE": 0.99}, "log10_of_the_hop's_rate_per_s": {"100 °C": {"r²SCAN": -24.0, "PBEsol": -24.0, "RPBE": -19.8, "spread": 4.2}, "400 °C": {"r²SCAN": -7.3, "PBEsol": -7.3, "RPBE": -5.0, "spread": 2.3}}, "in_r²SCAN": {"start's_distance_from_the_void_Å": 0.1, "at_the_start": {"neighbours": {"Ta": {"count": 8, "shortest_Å": 2.46, "mean_Å": 2.61}}, "charge_e": -1.29, "volume_Å³": 16.9, "moment_μB": 0.0, "atoms_near": "Ta 2.25 0.98 -0.13; Ta -2.02 -0.59 1.35; Ta -1.38 -1.34 -1.63; Ta 1.77 -1.84 -0.20; Ta 0.78 -0.63 2.37; Ta -1.74 1.80 -0.66; Ta 0.02 2.06 1.59; N -1.06 0.64 -2.48; Ta 1.14 0.03 -2.84; N 2.09 1.13 2.04; N -2.02 -2.44 0.31; N 1.78 1.83 -2.10; N 1.28 3.04 0.31"}, "host_atoms_displaced_over_1_Å_at_the_start": {}, "rise_in_the_cell's_pressure_on_insertion_GPa": 1.7, "estimated_change_at_a_relaxed_volume_eV": {"solution_energy": -0.06, "barrier": -0.23}, "at_the_top": {"neighbours": {"N": {"count": 1, "shortest_Å": 1.88, "mean_Å": 1.88}, "Ta": {"count": 7, "shortest_Å": 2.44, "mean_Å": 2.63}}, "charge_e": -0.44, "volume_Å³": 14.9, "moment_μB": 0.0}, "moving_most_across_the_top": "N, 1.9 Å from the guest", "at_the_end": {"neighbours": {"Ta": {"count": 8, "shortest_Å": 2.46, "mean_Å": 2.66}}, "charge_e": -1.2, "volume_Å³": 16.9, "moment_μB": 0.0}, "jump_Å": 3.55, "neighbours_left_behind": 6, "other_atoms_that_moved_over_1_Å": ["N 2.0", "N 1.6", "N 1.3", "Ta 1.2"], "band": [[0.0, 0.0], [0.2, 0.78], [0.7, 0.49], [2.0, 1.1], [3.0, 2.62], [3.4, 1.82], [3.5, 1.04]], "other_bands'_tops_eV": ["2.73", "2.73", "3.10", "3.10 (unfinished)"], "moved_with_spin": false, "rise_in_the_cell's_pressure_from_start_to_top_GPa": 2.15}}, {"cell": 2, "barrier_eV": {"PBEsol": 2.46, "RPBE": 2.12}, "end_over_start_eV": {"r²SCAN": 1.45, "PBEsol": 1.81, "RPBE": 1.35}, "log10_of_the_hop's_rate_per_s": {"100 °C": {"r²SCAN": -16.0, "PBEsol": -20.3, "RPBE": -15.8, "spread": 4.5}, "400 °C": {"r²SCAN": -2.9, "PBEsol": -5.2, "RPBE": -2.8, "spread": 2.4}}, "in_r²SCAN": {"start's_distance_from_the_void_Å": 0.6, "at_the_start": {"neighbours": {"N": {"count": 1, "shortest_Å": 1.93, "mean_Å": 1.93}, "Ta": {"count": 8, "shortest_Å": 2.46, "mean_Å": 2.79}}, "charge_e": -0.15, "volume_Å³": 15.5, "moment_μB": 0.0}, "host_atoms_displaced_over_1_Å_at_the_start": {"N": 1}, "rise_in_the_cell's_pressure_on_insertion_GPa": 1.94, "estimated_change_at_a_relaxed_volume_eV": {"solution_energy": -0.07, "barrier": -0.15}, "at_the_top": {"neighbours": {"N": {"count": 1, "shortest_Å": 1.82, "mean_Å": 1.82}, "Ta": {"count": 6, "shortest_Å": 2.41, "mean_Å": 2.56}}, "charge_e": -0.09, "volume_Å³": 14.0, "moment_μB": 0.0, "atoms_near": "N 0.51 -1.57 0.76; Ta -0.81 -2.08 -0.91; Ta 1.20 0.09 -2.13; Ta 1.36 -0.14 2.03; Ta -2.35 0.63 -0.36; Ta -0.01 2.29 1.06; N 1.75 1.94 -1.04; Ta -0.29 2.51 -1.77; N -1.75 2.59 -0.07; N -2.58 -1.18 -1.60; N -1.93 -2.41 1.08; N 2.91 -1.07 -1.22; N 0.31 -1.83 -2.85; N 0.79 1.65 2.87; Ta 2.55 -2.23 0.54; Ta 3.35 0.80 -0.36; Ta -1.33 -0.31 -3.25"}, "moving_most_across_the_top": "the guest", "at_the_end": {"neighbours": {"N": {"count": 1, "shortest_Å": 2.14, "mean_Å": 2.14}, "Ta": {"count": 8, "shortest_Å": 2.59, "mean_Å": 2.72}}, "charge_e": -0.51, "volume_Å³": 15.6, "moment_μB": 0.0}, "jump_Å": 2.77, "neighbours_left_behind": 5, "other_atoms_that_moved_over_1_Å": ["Ta 2.1", "Ta 1.2", "Ta 1.0"], "band": [[0.0, 0.0], [0.5, 0.21], [1.4, 1.82], [2.0, 2.12], [2.2, 2.05], [2.2, 1.93], [2.4, 1.72], [2.6, 1.15], [2.7, 1.31], [2.8, 1.39]], "band's_warnings": ["neb_end_point"], "other_bands'_tops_eV": ["2.17", "2.68 (unfinished)", "3.16 (unfinished)", "4.16 (unfinished)"], "moved_with_spin": false, "rise_in_the_cell's_pressure_from_start_to_top_GPa": 1.41}}, {"cell": 3, "solution_energy_eV": {"r²SCAN": -1.32, "PBEsol": -1.69, "RPBE": -1.23}, "barrier_eV": {"r²SCAN": 1.91, "PBEsol": 2.1, "RPBE": 1.61}, "top_over_the_element_eV": {"r²SCAN": 0.59, "RPBE": 0.38}, "end_over_start_eV": {"r²SCAN": 0.83, "PBEsol": 1.14, "RPBE": 0.72}, "log10_of_the_hop's_rate_per_s": {"100 °C": {"r²SCAN": -13.0, "PBEsol": -15.4, "RPBE": -8.8, "spread": 6.6}, "400 °C": {"r²SCAN": -1.2, "PBEsol": -2.5, "RPBE": 1.1, "spread": 3.6}}, "in_r²SCAN": {"start's_distance_from_the_void_Å": 0.3, "at_the_start": {"neighbours": {"Ta": {"count": 9, "shortest_Å": 2.5, "mean_Å": 2.8}}, "charge_e": -0.96, "volume_Å³": 17.5, "moment_μB": 0.0}, "host_atoms_displaced_over_1_Å_at_the_start": {}, "rise_in_the_cell's_pressure_on_insertion_GPa": 1.06, "estimated_change_at_a_relaxed_volume_eV": {"solution_energy": -0.03, "barrier": -0.13}, "at_the_top": {"neighbours": {"N": {"count": 1, "shortest_Å": 2.06, "mean_Å": 2.06}, "Ta": {"count": 8, "shortest_Å": 2.44, "mean_Å": 2.7}}, "charge_e": -0.6, "volume_Å³": 16.4, "moment_μB": 0.0, "atoms_near": "N -0.65 0.37 1.92; Ta 0.88 -0.18 -2.27; Ta -0.08 -1.71 1.85; Ta -0.52 2.31 -0.91; Ta -2.58 0.50 0.39; Ta 1.64 -2.12 -0.59; Ta 1.17 1.73 1.79; Ta -1.61 -2.07 -0.90; Ta -1.87 0.23 -2.56; N -2.00 -2.23 1.42; N 0.00 -3.33 0.13; N -2.21 2.49 0.33"}, "moving_most_across_the_top": "Ta, 2.7 Å from the guest", "at_the_end": {"neighbours": {"N": {"count": 1, "shortest_Å": 1.88, "mean_Å": 1.88}, "Ta": {"count": 8, "shortest_Å": 2.48, "mean_Å": 2.7}}, "charge_e": -0.57, "volume_Å³": 16.0, "moment_μB": 0.0}, "jump_Å": 3.25, "neighbours_left_behind": 6, "other_atoms_that_moved_over_1_Å": ["Ta 1.8", "N 1.4", "N 1.0"], "band": [[0.0, 0.0], [0.3, 0.36], [0.1, 0.07], [0.8, 0.81], [1.8, 1.37], [2.4, 1.91], [2.9, 1.45], [3.3, 0.92], [3.2, 1.48], [3.3, 0.62], [3.2, 0.79]], "band's_warnings": ["neb_end_point"], "other_bands'_tops_eV": ["1.91", "3.46", "3.72 (unfinished)", "3.82 (unfinished)", "4.10 (unfinished)"], "moved_with_spin": false, "rise_in_the_cell's_pressure_from_start_to_top_GPa": 1.68}}, {"cell": 3, "solution_energy_eV": {"r²SCAN": 2.04, "PBEsol": 1.55, "RPBE": 1.88}, "barrier_eV": {"r²SCAN": 0.75, "PBEsol": 0.77, "RPBE": 0.73}, "top_over_the_element_eV": {"r²SCAN": 2.79, "PBEsol": 2.32, "RPBE": 2.62}, "end_over_start_eV": {"r²SCAN": -1.22, "PBEsol": -1.21, "RPBE": -1.11}, "log10_of_the_hop's_rate_per_s": {"100 °C": {"r²SCAN": 2.8, "PBEsol": 2.5, "RPBE": 3.0, "spread": 0.5}, "400 °C": {"r²SCAN": 7.5, "PBEsol": 7.4, "RPBE": 7.7, "spread": 0.3}}, "host_settled_in_another_run_by_eV": {"r²SCAN": 1.21}, "in_r²SCAN": {"start's_distance_from_the_void_Å": 0.2, "at_the_start": {"neighbours": {"N": {"count": 2, "shortest_Å": 1.77, "mean_Å": 1.79}, "Ta": {"count": 8, "shortest_Å": 2.47, "mean_Å": 2.71}}, "charge_e": 0.87, "volume_Å³": 10.0, "moment_μB": 0.0}, "host_atoms_displaced_over_1_Å_at_the_start": {"N": 2}, "rise_in_the_cell's_pressure_on_insertion_GPa": 1.2, "estimated_change_at_a_relaxed_volume_eV": {"solution_energy": -0.03, "barrier": -0.01}, "at_the_top": {"neighbours": {"N": {"count": 3, "shortest_Å": 1.72, "mean_Å": 1.92}, "Ta": {"count": 7, "shortest_Å": 2.38, "mean_Å": 2.74}}, "charge_e": 1.3, "volume_Å³": 8.7, "moment_μB": 0.0, "atoms_near": "N -0.46 -1.16 -1.18; N 0.85 1.46 -0.76; N 0.05 -1.72 1.37; Ta -1.10 0.15 2.10; Ta 1.94 -0.41 -1.49; Ta 1.72 1.45 1.17; N -2.64 -0.38 0.82; Ta -1.69 -2.30 0.33; Ta -0.26 1.43 -2.51; N -1.32 2.28 1.27; Ta 2.09 -1.12 1.80; Ta -2.32 -0.49 -1.92; N 2.43 -2.21 -0.01; Ta -2.83 1.78 -0.06; Ta -0.15 3.34 -0.28"}, "moving_most_across_the_top": "the guest", "at_the_end": {"neighbours": {"N": {"count": 2, "shortest_Å": 1.8, "mean_Å": 1.8}, "Ta": {"count": 7, "shortest_Å": 2.55, "mean_Å": 2.71}}, "charge_e": 0.87, "volume_Å³": 11.1, "moment_μB": 0.0}, "jump_Å": 2.08, "neighbours_left_behind": 5, "other_atoms_that_moved_over_1_Å": ["N 1.5", "N 1.4", "N 1.3", "Ta 1.0", "N 1.0"], "band": [[0.0, 0.0], [0.1, 0.24], [0.1, 0.32], [0.7, 0.7], [1.2, 0.5], [1.4, 0.1], [1.7, 0.03], [1.8, -0.87], [1.9, -0.82], [2.1, -1.23], [2.1, -1.46]], "other_bands'_tops_eV": ["0.77", "0.77", "0.93", "0.93 (unfinished)", "0.93 (unfinished)"], "moved_with_spin": false, "rise_in_the_cell's_pressure_from_start_to_top_GPa": 0.12}}], "run_times": ["a search for paths on the learned potential PET-MAD-S 1.6 (109 atoms): 4,279 s on 16 vCPUs (AMD EPYC).", "r²SCAN relaxations and elastic bands in our DFT code, for a guest in a void, 14 runs (109 atoms): 30 to 103 s each on one H200.", "searches for saddles and their ends with a learned potential, and not DFT, 7 runs (109 atoms): 27 to 139 s each on one shared H100.", "a search for paths on the learned potential PET-MAD-S 1.6 (109 atoms): 2,339 s on 4 vCPUs (AMD EPYC).", "searches for lower electronic states, and single points in r²SCAN, PBEsol and RPBE, in our DFT code, 10 runs (108 to 109 atoms): 42 to 158 s each on one H200.", "r²SCAN relaxations and elastic bands in our DFT code, for a guest in a void, 2 runs (109 atoms): 57 to 68 s each on one H100.", "searches for lower electronic states, and single points in r²SCAN, PBEsol and RPBE, in our DFT code, 2 runs (108 to 109 atoms): 56 to 139 s each on one H100.", "r²SCAN relaxation of an element's crystal in our DFT code (2 atoms): 6 s on 8 vCPUs (AMD EPYC).", "PBEsol relaxation of an element's crystal in our DFT code (2 atoms): 5 s on 8 vCPUs (AMD EPYC).", "RPBE relaxation of an element's crystal in our DFT code (2 atoms): 6 s on 8 vCPUs (AMD EPYC)."]}